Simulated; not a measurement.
{"formula": "Ag4TeSe5", "space_group": "I4/m", "property": "plasma frequency and Fermi velocity", "method": {"name": "r²SCAN", "program": "The DFT code and BoltzTraP2 26.3.1", "known_error": "In our tests on 28 metals, its plasma frequencies missed the measured ones by 13% in the median and were mostly too high, most of all in the magnets Fe and FeSn, at 1.7 and 2.6 times the measured."}, "notes": ["BoltzTraP2 interpolated the bands from 2684 irreducible k-points. The sums over the Fermi surface are at 300 K, without spin–orbit coupling. The plasma frequency is Drude's, unscreened. All electrons are taken to have one mean free path λ, which isn't calculated. Correlations that make electrons heavier are left out."], "values": {"plasma_frequency_eV": 3.99, "rms_fermi_velocity_1e5_m_per_s": 5.47, "resistivity_times_mean_free_path_1e-16_ohm_m2": 17.6, "lowest_plasma_frequency_eV": 3.44, "highest_plasma_frequency_eV": 4.91, "resistivity_times_mean_free_path_along_best_axis_1e-16_ohm_m2": 12.0, "resistivity_times_mean_free_path_along_worst_axis_1e-16_ohm_m2": 22.8}, "structure": {"cell": {"a": 8.873, "c": 5.557}, "sites": [["Ag", "8h", 0.2032, 0.3952, 0], ["Te", "2a", 0, 0, 0], ["Se", "2b", 0, 0, 0.5], ["Se", "8h", 0.0897, 0.699, 0]], "relaxed_in": "r²SCAN", "starting_structure": "a calculated one from the Alexandria database"}, "ground_state": {"method": "r²SCAN", "program": "dft", "energy_above_hull_meV_per_atom": 17, "magnetic_order": "none"}, "notes_on_the_results": {"notes": ["The plasma frequency is 3.44 eV in the ab plane and 4.91 along c, with a root mean square of 3.99.", "The resistivity times λ is 22.8 × 10⁻¹⁶ Ω m² in the ab plane and 12.0 along c, with a harmonic mean of 17.6."]}, "run_times": {"this_property": ["r²SCAN single point with band energies (10 atoms, 256 k-points, bands at 50 k-points): 41 s on 4 vCPUs (Intel Xeon).", "r²SCAN single point with band energies, 11 runs (10 atoms, 256 k-points): from 14 s (bands at 168 k-points) to 45 s (bands at 894 k-points) on 16 vCPUs, summing to 4.8 min.", "BoltzTraP2, band interpolation and Boltzmann transport, 5 runs (10 atoms): from 3 s (5 bands, 50 irreducible k-points) to 36 s (6 bands, 2,684 irreducible k-points) on 4 vCPUs (Intel Xeon), summing to 54 s.", "Together these used 83 vCPU-minutes."]}}